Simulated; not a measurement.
{"material": "amorphous Zn₀.₆Ho₀.₄O₁.₂ on GaN", "family": "amorphous insulators on GaN and silicon carbide", "design": {"channel": "GaN", "host": "Zn", "guest": "Ho", "share": 0.4, "nitrogen": 0}, "what": "one periodic stack of amorphous Zn₀.₆Ho₀.₄O₁.₂ and GaN(0001), with two interfaces", "formula": "Ga120Ho22Zn33H18N120O75", "method": "Quenched from the melt with the learned potential PET-MAD, and partly relaxed in r²SCAN (our DFT code) with the channel's inner planes held. The barriers use this stack's line-up, HSE06 edges for the channel, and dielectric-dependent PBE0 edges for the vibrating glass. The channel is two mirrored halves, whose backs are capped with hydrogen and face each other across a gap.", "check_against_measurements": {"summary": "Barriers for holes were compared with 18 photoemission values from three groups, mostly of simple oxides on GaN. A change of insulator within one group's values was 0.63 eV off, against 1.03 eV for predicting no change, but among the metal oxides alone it was hardly better than predicting no change. Barriers for electrons failed the same check (1.6 eV off, no better than no change), and oxynitrides, the interface's own dipole and the other properties are unchecked.", "properties": {"barrier for holes": {"bar": "missed, with an error in a change of 0.63 eV, where 0.5 was allowed and predicting no change gives 1.03", "least_change_taken_as_resolved": "0.65 eV"}}, "failed": {"barrier for electrons": "an error in a change of 1.63 eV, against a bar of 0.50 and 1.60 for predicting no change"}}, "known_limit": "Against 12 measured cases on GaN and SiC, ten of this method's conduction edges were within about 0.8 eV, as often high as low. MgO's was about 3 eV too low, and that of an oxide of Al and Ti 1.5 eV too high. So a change in the barrier for electrons between insulators was no better than predicting none. Where our DFT code holds a lanthanide's 4f shell in the core, it uses pslibrary's PAW files with an added f projector. That projector was set by agreement with VASP, so a repeat in VASP isn't wholly independent.", "caveats": ["The learned potential treated Ho as Y. DFT has Ho with its 4f shell in the core, so the edges leave out any 4f levels.", "By our own rule, a cell is partly crystallised if its cations' strongest Bragg peak is over half a perfect crystal's. Glassy ones have 0.15 to 0.4 of it, and some lie between.", "The hybrid's gaps of these glasses can miss those of real films by about 2 eV either way. Silica's is 9.9 eV against a measured 8.9 (Afanas'ev and Stesmans, 2000), and MgO's barriers on GaN are 2.3 eV for holes and 0.1 for electrons, against a measured 1.2 and 2.8 (Supardan and colleagues, 2019)."], "against_photoemission": "This very pair wasn't compared. In the check's ZnO on GaN, the barrier for holes is 0.71 eV below one group's measured value. This design may miss by another amount.", "quench_ps": 13.8, "partly_crystallised": false, "strongest_bragg_peak_of_the_cations": 0.431, "barriers_ev": {"electrons": 0.156, "holes": 0.84}, "r2scan_gap_at_one_k_point_ev": 1.954, "largest_force_left_ev_angstrom": 0.112, "structure_from_learned_potential": {"lattice_angstrom": [[9.567, 5.524, 0.0], [-9.567, 5.524, 0.0], [0.0, 0.0, 47.211]], "sites_fractional": [["Ga", 0.0019, 0.5021, 0.5925], ["Ga", 0.1694, 0.8349, 0.5952], ["Ga", 0.005, 0.0014, 0.5928], ["Ga", 0.1676, 0.3354, 0.5932], ["Ga", 0.3391, 0.6686, 0.5927], ["Ga", 0.3328, 0.1688, 0.5952], ["Ga", 0.502, 0.5003, 0.5952], ["Ga", 0.671, 0.8355, 0.5952], ["Ga", 0.5012, 0.0002, 0.5941], ["Ga", 0.6654, 0.3298, 0.5933], ["Ga", 0.8368, 0.666, 0.5934], ["Ga", 0.8361, 0.1676, 0.5927], ["N", 0.1708, 0.6701, 0.5808], ["N", 0.3339, 0.0016, 0.5815], ["N", 0.1693, 0.1698, 0.5801], ["N", 0.3365, 0.5004, 0.5804], ["N", 0.5057, 0.836, 0.5806], ["N", 0.4999, 0.3336, 0.581], ["N", 0.6689, 0.6675, 0.5814], ["N", 0.8362, 0.9997, 0.5805], ["N", 0.6675, 0.1648, 0.5801], ["N", 0.8327, 0.4978, 0.5802], ["N", 0.0038, 0.8328, 0.5805], ["N", 0.0018, 0.3354, 0.5798], ["Ga", 0.1674, 0.6677, 0.5392], ["Ga", 0.3332, 0.0003, 0.5398], ["Ga", 0.1675, 0.1672, 0.5391], ["Ga", 0.334, 0.4999, 0.5392], ["Ga", 0.5014, 0.8342, 0.5393], ["Ga", 0.4996, 0.3334, 0.5396], ["Ga", 0.6666, 0.6668, 0.5397], ["Ga", 0.8333, 0.9994, 0.5392], ["Ga", 0.6666, 0.1663, 0.539], ["Ga", 0.8329, 0.4995, 0.539], ["Ga", 0.0008, 0.8331, 0.5392], ["Ga", 0.0003, 0.3335, 0.5388], ["N", 0.0, 0.5, 0.5257], ["N", 0.1667, 0.8333, 0.5257], ["N", 0.0, 0.0, 0.5257], ["N", 0.1667, 0.3333, 0.5257], ["N", 0.3333, 0.6667, 0.5257], ["N", 0.3333, 0.1667, 0.5257], ["N", 0.5, 0.5, 0.5257], ["N", 0.6667, 0.8333, 0.5257], ["N", 0.5, 0.0, 0.5257], ["N", 0.6667, 0.3333, 0.5257], ["N", 0.8333, 0.6667, 0.5257], ["N", 0.8333, 0.1667, 0.5257], ["Ga", 0.0, 0.5, 0.4843], ["Ga", 0.1667, 0.8333, 0.4843], ["Ga", 0.0, 0.0, 0.4843], ["Ga", 0.1667, 0.3333, 0.4843], ["Ga", 0.3333, 0.6667, 0.4843], ["Ga", 0.3333, 0.1667, 0.4843], ["Ga", 0.5, 0.5, 0.4843], ["Ga", 0.6667, 0.8333, 0.4843], ["Ga", 0.5, 0.0, 0.4843], ["Ga", 0.6667, 0.3333, 0.4843], ["Ga", 0.8333, 0.6667, 0.4843], ["Ga", 0.8333, 0.1667, 0.4843], ["N", 0.1667, 0.6667, 0.4707], ["N", 0.3333, 1.0, 0.4707], ["N", 0.1667, 0.1667, 0.4707], ["N", 0.3333, 0.5, 0.4707], ["N", 0.5, 0.8333, 0.4707], ["N", 0.5, 0.3333, 0.4707], ["N", 0.6667, 0.6667, 0.4707], ["N", 0.8333, 1.0, 0.4707], ["N", 0.6667, 0.1667, 0.4707], ["N", 0.8333, 0.5, 0.4707], ["N", 0.0, 0.8333, 0.4707], ["N", 1.0, 0.3333, 0.4707], ["Ga", 0.1667, 0.6667, 0.4293], ["Ga", 0.3333, 1.0, 0.4293], ["Ga", 0.1667, 0.1667, 0.4293], ["Ga", 0.3333, 0.5, 0.4293], ["Ga", 0.5, 0.8333, 0.4293], ["Ga", 0.5, 0.3333, 0.4293], ["Ga", 0.6667, 0.6667, 0.4293], ["Ga", 0.8333, 1.0, 0.4293], ["Ga", 0.6667, 0.1667, 0.4293], ["Ga", 0.8333, 0.5, 0.4293], ["Ga", 0.0, 0.8333, 0.4293], ["Ga", 1.0, 0.3333, 0.4293], ["N", 0.0, 0.5, 0.4157], ["N", 0.1667, 0.8333, 0.4157], ["N", 0.0, 0.0, 0.4157], ["N", 0.1667, 0.3333, 0.4157], ["N", 0.3333, 0.6667, 0.4157], ["N", 0.3333, 0.1667, 0.4157], ["N", 0.5, 0.5, 0.4157], ["N", 0.6667, 0.8333, 0.4157], ["N", 0.5, 0.0, 0.4157], ["N", 0.6667, 0.3333, 0.4157], ["N", 0.8333, 0.6667, 0.4157], ["N", 0.8333, 0.1667, 0.4157], ["Ga", 0.0, 0.5, 0.3743], ["Ga", 0.1667, 0.8333, 0.3743], ["Ga", 0.0, 0.0, 0.3743], ["Ga", 0.1667, 0.3333, 0.3743], ["Ga", 0.3333, 0.6667, 0.3743], ["Ga", 0.3333, 0.1667, 0.3743], ["Ga", 0.5, 0.5, 0.3743], ["Ga", 0.6667, 0.8333, 0.3743], ["Ga", 0.5, 0.0, 0.3743], ["Ga", 0.6667, 0.3333, 0.3743], ["Ga", 0.8333, 0.6667, 0.3743], ["Ga", 0.8333, 0.1667, 0.3743], ["N", 0.1667, 0.6667, 0.3607], ["N", 0.3333, 1.0, 0.3607], ["N", 0.1667, 0.1667, 0.3607], ["N", 0.3333, 0.5, 0.3607], ["N", 0.5, 0.8333, 0.3607], ["N", 0.5, 0.3333, 0.3607], ["N", 0.6667, 0.6667, 0.3607], ["N", 0.8333, 1.0, 0.3607], ["N", 0.6667, 0.1667, 0.3607], ["N", 0.8333, 0.5, 0.3607], ["N", 0.0, 0.8333, 0.3607], ["N", 1.0, 0.3333, 0.3607], ["H", 0.3333, 1.0, 0.3391], ["H", 0.1667, 0.1667, 0.3391], ["H", 0.3333, 0.5, 0.3391], ["H", 0.5, 0.8333, 0.3391], ["H", 0.6667, 0.6667, 0.3391], ["H", 0.6667, 0.1667, 0.3391], ["H", 0.8333, 0.5, 0.3391], ["H", 0.0, 0.8333, 0.3391], ["H", 1.0, 0.3333, 0.3391], ["Ga", 0.0039, 0.5044, 0.9993], ["Ga", 0.17, 0.8375, 0.9979], ["Ga", 0.0056, 0.0023, 0.0003], ["Ga", 0.1679, 0.3364, 0.0014], ["Ga", 0.3373, 0.6663, 0.999], ["Ga", 0.3372, 0.1713, 0.9977], ["Ga", 0.5045, 0.4999, 0.0014], ["Ga", 0.6725, 0.8329, 0.001], ["Ga", 0.5032, 0.9976, 0.999], ["Ga", 0.6713, 0.3348, 0.9989], ["Ga", 0.8359, 0.6653, 0.9993], ["Ga", 0.832, 0.1654, 0.0017], ["N", 0.1722, 0.6716, 0.0125], ["N", 0.3376, 0.0034, 0.0117], ["N", 0.1714, 0.1687, 0.0133], ["N", 0.336, 0.5015, 0.0142], ["N", 0.5049, 0.8338, 0.0132], ["N", 0.5031, 0.3316, 0.0133], ["N", 0.6715, 0.6676, 0.0141], ["N", 0.8378, 0.0004, 0.0139], ["N", 0.6651, 0.1645, 0.0137], ["N", 0.8355, 0.5004, 0.0136], ["N", 0.0039, 0.8349, 0.0131], ["N", 0.9994, 0.3349, 0.0137], ["Ga", 0.1676, 0.6676, 0.0542], ["Ga", 0.3338, 0.0006, 0.0539], ["Ga", 0.1678, 0.1668, 0.0548], ["Ga", 0.3338, 0.5008, 0.0551], ["Ga", 0.5004, 0.8335, 0.0547], ["Ga", 0.5003, 0.3324, 0.0546], ["Ga", 0.6678, 0.6668, 0.0552], ["Ga", 0.8341, 0.9999, 0.0552], ["Ga", 0.6658, 0.1664, 0.0549], ["Ga", 0.8334, 0.4999, 0.0546], ["Ga", 0.0007, 0.8332, 0.0545], ["Ga", 0.9999, 0.3341, 0.055], ["N", 0.0, 0.5, 0.0686], ["N", 0.1667, 0.8333, 0.0686], ["N", 0.0, 0.0, 0.0686], ["N", 0.1667, 0.3333, 0.0686], ["N", 0.3333, 0.6667, 0.0686], ["N", 0.3333, 0.1667, 0.0686], ["N", 0.5, 0.5, 0.0686], ["N", 0.6667, 0.8333, 0.0686], ["N", 0.5, 0.0, 0.0686], ["N", 0.6667, 0.3333, 0.0686], ["N", 0.8333, 0.6667, 0.0686], ["N", 0.8333, 0.1667, 0.0686], ["Ga", 0.0, 0.5, 0.11], ["Ga", 0.1667, 0.8333, 0.11], ["Ga", 0.0, 0.0, 0.11], ["Ga", 0.1667, 0.3333, 0.11], ["Ga", 0.3333, 0.6667, 0.11], ["Ga", 0.3333, 0.1667, 0.11], ["Ga", 0.5, 0.5, 0.11], ["Ga", 0.6667, 0.8333, 0.11], ["Ga", 0.5, 0.0, 0.11], ["Ga", 0.6667, 0.3333, 0.11], ["Ga", 0.8333, 0.6667, 0.11], ["Ga", 0.8333, 0.1667, 0.11], ["N", 0.1667, 0.6667, 0.1236], ["N", 0.3333, 1.0, 0.1236], ["N", 0.1667, 0.1667, 0.1236], ["N", 0.3333, 0.5, 0.1236], ["N", 0.5, 0.8333, 0.1236], ["N", 0.5, 0.3333, 0.1236], ["N", 0.6667, 0.6667, 0.1236], ["N", 0.8333, 1.0, 0.1236], ["N", 0.6667, 0.1667, 0.1236], ["N", 0.8333, 0.5, 0.1236], ["N", 0.0, 0.8333, 0.1236], ["N", 1.0, 0.3333, 0.1236], ["Ga", 0.1667, 0.6667, 0.165], ["Ga", 0.3333, 1.0, 0.165], ["Ga", 0.1667, 0.1667, 0.165], ["Ga", 0.3333, 0.5, 0.165], ["Ga", 0.5, 0.8333, 0.165], ["Ga", 0.5, 0.3333, 0.165], ["Ga", 0.6667, 0.6667, 0.165], ["Ga", 0.8333, 1.0, 0.165], ["Ga", 0.6667, 0.1667, 0.165], ["Ga", 0.8333, 0.5, 0.165], ["Ga", 0.0, 0.8333, 0.165], ["Ga", 1.0, 0.3333, 0.165], ["N", 0.0, 0.5, 0.1786], ["N", 0.1667, 0.8333, 0.1786], ["N", 0.0, 0.0, 0.1786], ["N", 0.1667, 0.3333, 0.1786], ["N", 0.3333, 0.6667, 0.1786], ["N", 0.3333, 0.1667, 0.1786], ["N", 0.5, 0.5, 0.1786], ["N", 0.6667, 0.8333, 0.1786], ["N", 0.5, 0.0, 0.1786], ["N", 0.6667, 0.3333, 0.1786], ["N", 0.8333, 0.6667, 0.1786], ["N", 0.8333, 0.1667, 0.1786], ["Ga", 0.0, 0.5, 0.22], ["Ga", 0.1667, 0.8333, 0.22], ["Ga", 0.0, 0.0, 0.22], ["Ga", 0.1667, 0.3333, 0.22], ["Ga", 0.3333, 0.6667, 0.22], ["Ga", 0.3333, 0.1667, 0.22], ["Ga", 0.5, 0.5, 0.22], ["Ga", 0.6667, 0.8333, 0.22], ["Ga", 0.5, 0.0, 0.22], ["Ga", 0.6667, 0.3333, 0.22], ["Ga", 0.8333, 0.6667, 0.22], ["Ga", 0.8333, 0.1667, 0.22], ["N", 0.1667, 0.6667, 0.2336], ["N", 0.3333, 1.0, 0.2336], ["N", 0.1667, 0.1667, 0.2336], ["N", 0.3333, 0.5, 0.2336], ["N", 0.5, 0.8333, 0.2336], ["N", 0.5, 0.3333, 0.2336], ["N", 0.6667, 0.6667, 0.2336], ["N", 0.8333, 1.0, 0.2336], ["N", 0.6667, 0.1667, 0.2336], ["N", 0.8333, 0.5, 0.2336], ["N", 0.0, 0.8333, 0.2336], ["N", 1.0, 0.3333, 0.2336], ["H", 0.3333, 1.0, 0.2552], ["H", 0.1667, 0.1667, 0.2552], ["H", 0.3333, 0.5, 0.2552], ["H", 0.5, 0.8333, 0.2552], ["H", 0.6667, 0.6667, 0.2552], ["H", 0.6667, 0.1667, 0.2552], ["H", 0.8333, 0.5, 0.2552], ["H", 0.0, 0.8333, 0.2552], ["H", 1.0, 0.3333, 0.2552], ["O", 0.997, 0.603, 0.7223], ["Zn", 0.8531, 0.8704, 0.7966], ["O", 0.4985, 0.9997, 0.6334], ["Ho", 0.8402, 0.3336, 0.8154], ["O", 0.2909, 0.3583, 0.7784], ["O", 0.1618, 0.8285, 0.779], ["O", 0.5464, 0.6967, 0.691], ["O", 0.3517, 0.0311, 0.9051], ["Zn", 0.9997, 0.1698, 0.9473], ["O", 0.9283, 0.2017, 0.7929], ["O", 0.9855, 0.0036, 0.8482], ["O", 0.4483, 0.1593, 0.6825], ["Ho", 0.3795, 0.5102, 0.8649], ["O", 0.8212, 0.1482, 0.9625], ["Zn", 0.363, 0.2336, 0.7106], ["Zn", 0.7727, 0.3839, 0.8763], ["O", 0.6866, 0.4789, 0.6782], ["Zn", 0.1744, 0.1913, 0.6545], ["O", 0.438, 0.72, 0.8633], ["O", 0.9685, 0.8495, 0.9099], ["O", 0.4002, 0.7203, 0.8009], ["O", 0.7068, 0.6918, 0.865], ["O", 0.8847, 0.8401, 0.683], ["O", 0.8519, 0.6777, 0.9607], ["Zn", 0.513, 0.1436, 0.8315], ["Zn", 0.3397, 0.8974, 0.8774], ["O", 0.1764, 0.1014, 0.7282], ["Ho", 0.6689, 0.783, 0.7295], ["O", 0.3576, 0.6742, 0.9601], ["Zn", 0.5836, 0.4957, 0.7567], ["O", 0.6927, 0.9415, 0.9031], ["Ho", 0.7038, 0.547, 0.8312], ["O", 0.0037, 0.5164, 0.9607], ["O", 0.1806, 0.8545, 0.9581], ["O", 0.5016, 0.5005, 0.6348], ["O", 0.0119, 0.011, 0.9602], ["O", 0.6826, 0.8426, 0.6351], ["Zn", 0.8825, 0.8453, 0.8744], ["Ho", 0.1034, 0.6014, 0.8678], ["O", 0.3415, 0.1853, 0.9569], ["Ho", 0.7262, 0.0665, 0.7694], ["Zn", 0.9999, 0.0005, 0.7072], ["O", 0.473, 0.4944, 0.8256], ["Ho", 0.3104, 0.4985, 0.7173], ["Zn", 0.0026, 0.8379, 0.6507], ["Zn", 0.0502, 0.4801, 0.7481], ["O", 0.8426, 0.1706, 0.6319], ["Zn", 0.6746, 0.985, 0.9419], ["O", 0.8759, 0.7212, 0.8068], ["Ho", 0.8627, 0.336, 0.935], ["Zn", 0.6771, 0.1648, 0.651], ["O", 0.4898, 0.6001, 0.7498], ["Zn", 0.1802, 0.6599, 0.649], ["O", 0.6667, 0.0378, 0.6827], ["Ho", 0.0881, 0.1975, 0.7651], ["O", 0.1889, 0.8134, 0.8492], ["O", 0.1589, 0.4315, 0.8609], ["Zn", 0.3414, 0.009, 0.6542], ["Ho", 0.3537, 0.8149, 0.7675], ["O", 0.9596, 0.2325, 0.9129], ["O", 0.9118, 0.519, 0.8417], ["Zn", 0.51, 0.8394, 0.8309], ["O", 0.5084, 0.5001, 0.9631], ["Ho", 0.0438, 0.2159, 0.8756], ["Zn", 0.8655, 0.0652, 0.8267], ["Zn", 0.3208, 0.8061, 0.9411], ["O", 0.2122, 0.7347, 0.906], ["Ho", 0.0093, 0.6759, 0.9327], ["O", 0.006, 0.5109, 0.6319], ["O", 0.8457, 0.1898, 0.8519], ["Zn", 0.5183, 0.6646, 0.9462], ["Ho", 0.8789, 0.1955, 0.7058], ["O", 0.6595, 0.3166, 0.6324], ["Ho", 0.5156, 0.0554, 0.7138], ["O", 0.923, 0.4685, 0.7763], ["O", 0.8642, 0.3529, 0.6793], ["O", 0.1591, 0.3338, 0.9626], ["O", 0.017, 0.003, 0.6316], ["Zn", 0.5519, 0.2288, 0.7686], ["Ho", 0.9472, 0.6698, 0.7673], ["O", 0.5581, 0.9019, 0.7429], ["O", 0.2466, 0.6353, 0.7408], ["Zn", 0.827, 0.4767, 0.6507], ["Zn", 0.1844, 0.6928, 0.706], ["O", 0.7258, 0.217, 0.7336], ["Ho", 0.5143, 0.1607, 0.9349], ["O", 0.6059, 0.4076, 0.7897], ["O", 0.5175, 0.995, 0.8526], ["O", 0.8498, 0.6631, 0.6326], ["O", 0.7129, 0.9147, 0.8042], ["O", 0.0803, 0.3385, 0.7311], ["Zn", 0.683, 0.0802, 0.8784], ["Ho", 0.6885, 0.6638, 0.662], ["Zn", 0.5027, 0.3275, 0.6564], ["O", 0.767, 0.6426, 0.7404], ["O", 0.6373, 0.1607, 0.7964], ["O", 0.504, 0.9829, 0.958], ["O", 0.5387, 0.3284, 0.7327], ["Ho", 0.7677, 0.4383, 0.7158], ["O", 0.0459, 0.9965, 0.7836], ["Ho", 0.1762, 0.0261, 0.9255], ["O", 0.6814, 0.3191, 0.9605], ["Zn", 0.8518, 0.8359, 0.9445], ["Zn", 0.0009, 0.3453, 0.6507], ["O", 0.4613, 0.5677, 0.9088], ["Zn", 0.3299, 0.4926, 0.6527], ["Zn", 0.2102, 0.0008, 0.7582], ["O", 0.6821, 0.2237, 0.9035], ["O", 0.3379, 0.125, 0.8168], ["O", 0.1624, 0.3428, 0.6327], ["O", 0.6488, 0.331, 0.8448], ["Zn", 0.5964, 0.7568, 0.8883], ["O", 0.3407, 0.8614, 0.6886], ["O", 0.6845, 0.8298, 0.9605], ["Zn", 0.4013, 0.5556, 0.7904], ["O", 0.8607, 0.0181, 0.736], ["O", 0.1712, 0.8329, 0.6364], ["Ho", 0.3313, 0.3756, 0.9366], ["O", 0.3503, 0.6724, 0.6317], ["Zn", 0.8585, 0.0119, 0.65], ["Ho", 0.1351, 0.9318, 0.8217], ["Zn", 0.4017, 0.3137, 0.8056], ["O", 0.0046, 0.1408, 0.678], ["O", 0.402, 0.0402, 0.7534], ["O", 0.2173, 0.2221, 0.9021], ["O", 0.2204, 0.5601, 0.6802], ["O", 0.9239, 0.506, 0.9007], ["O", 0.3287, 0.355, 0.684], ["Ho", 0.4994, 0.8335, 0.663], ["O", 0.3241, 0.1695, 0.6346]]}, "structure_after_r2scan": {"lattice_angstrom": [[9.567, 5.524, 0.0], [-9.567, 5.524, 0.0], [0.0, 0.0, 47.211]], "sites_fractional": [["Ga", 0.9997, 0.5019, 0.5938], ["Ga", 0.1674, 0.8349, 0.5953], ["Ga", 0.0038, 0.0019, 0.5931], ["Ga", 0.1649, 0.3349, 0.5941], ["Ga", 0.3363, 0.667, 0.5937], ["Ga", 0.331, 0.1695, 0.5953], ["Ga", 0.4999, 0.4999, 0.5958], ["Ga", 0.6696, 0.8352, 0.5954], ["Ga", 0.4995, 0.0006, 0.5945], ["Ga", 0.6631, 0.3292, 0.5936], ["Ga", 0.8341, 0.6653, 0.5937], ["Ga", 0.8348, 0.1686, 0.5937], ["N", 0.1688, 0.6693, 0.5813], ["N", 0.3323, 0.0019, 0.5816], ["N", 0.1675, 0.1702, 0.5803], ["N", 0.3345, 0.4999, 0.5809], ["N", 0.5029, 0.8349, 0.5812], ["N", 0.4985, 0.3339, 0.5811], ["N", 0.6666, 0.667, 0.5816], ["N", 0.8348, 0.0006, 0.5809], ["N", 0.6662, 0.1647, 0.5803], ["N", 0.8313, 0.4976, 0.5805], ["N", 0.0016, 0.8327, 0.5807], ["N", 0.0002, 0.3362, 0.5804], ["Ga", 0.167, 0.6674, 0.5395], ["Ga", 0.3331, 0.0004, 0.5398], ["Ga", 0.1673, 0.1675, 0.5392], ["Ga", 0.3338, 0.4997, 0.5395], ["Ga", 0.5009, 0.8339, 0.5396], ["Ga", 0.4995, 0.3336, 0.5397], ["Ga", 0.6662, 0.6666, 0.5398], ["Ga", 0.8332, 0.9998, 0.5394], ["Ga", 0.6666, 0.1663, 0.5392], ["Ga", 0.833, 0.4995, 0.5392], ["Ga", 0.0005, 0.8332, 0.5393], ["Ga", 0.0002, 0.3337, 0.5392], ["N", 0.0, 0.5, 0.5257], ["N", 0.1667, 0.8333, 0.5257], ["N", 0.0, 0.0, 0.5257], ["N", 0.1667, 0.3333, 0.5257], ["N", 0.3333, 0.6667, 0.5257], ["N", 0.3333, 0.1667, 0.5257], ["N", 0.5, 0.5, 0.5257], ["N", 0.6667, 0.8333, 0.5257], ["N", 0.5, 0.0, 0.5257], ["N", 0.6667, 0.3333, 0.5257], ["N", 0.8333, 0.6667, 0.5257], ["N", 0.8333, 0.1667, 0.5257], ["Ga", 0.0, 0.5, 0.4843], ["Ga", 0.1667, 0.8333, 0.4843], ["Ga", 0.0, 0.0, 0.4843], ["Ga", 0.1667, 0.3333, 0.4843], ["Ga", 0.3333, 0.6667, 0.4843], ["Ga", 0.3333, 0.1667, 0.4843], ["Ga", 0.5, 0.5, 0.4843], ["Ga", 0.6667, 0.8333, 0.4843], ["Ga", 0.5, 0.0, 0.4843], ["Ga", 0.6667, 0.3333, 0.4843], ["Ga", 0.8333, 0.6667, 0.4843], ["Ga", 0.8333, 0.1667, 0.4843], ["N", 0.1667, 0.6667, 0.4707], ["N", 0.3333, 1.0, 0.4707], ["N", 0.1667, 0.1667, 0.4707], ["N", 0.3333, 0.5, 0.4707], ["N", 0.5, 0.8333, 0.4707], ["N", 0.5, 0.3333, 0.4707], ["N", 0.6667, 0.6667, 0.4707], ["N", 0.8333, 1.0, 0.4707], ["N", 0.6667, 0.1667, 0.4707], ["N", 0.8333, 0.5, 0.4707], ["N", 0.0, 0.8333, 0.4707], ["N", 1.0, 0.3333, 0.4707], ["Ga", 0.1667, 0.6667, 0.4293], ["Ga", 0.3333, 1.0, 0.4293], ["Ga", 0.1667, 0.1667, 0.4293], ["Ga", 0.3333, 0.5, 0.4293], ["Ga", 0.5, 0.8333, 0.4293], ["Ga", 0.5, 0.3333, 0.4293], ["Ga", 0.6667, 0.6667, 0.4293], ["Ga", 0.8333, 1.0, 0.4293], ["Ga", 0.6667, 0.1667, 0.4293], ["Ga", 0.8333, 0.5, 0.4293], ["Ga", 0.0, 0.8333, 0.4293], ["Ga", 1.0, 0.3333, 0.4293], ["N", 0.0, 0.5, 0.4157], ["N", 0.1667, 0.8333, 0.4157], ["N", 0.0, 0.0, 0.4157], ["N", 0.1667, 0.3333, 0.4157], ["N", 0.3333, 0.6667, 0.4157], ["N", 0.3333, 0.1667, 0.4157], ["N", 0.5, 0.5, 0.4157], ["N", 0.6667, 0.8333, 0.4157], ["N", 0.5, 0.0, 0.4157], ["N", 0.6667, 0.3333, 0.4157], ["N", 0.8333, 0.6667, 0.4157], ["N", 0.8333, 0.1667, 0.4157], ["Ga", 0.0, 0.5, 0.3743], ["Ga", 0.1667, 0.8333, 0.3743], ["Ga", 0.0, 0.0, 0.3743], ["Ga", 0.1667, 0.3333, 0.3743], ["Ga", 0.3333, 0.6667, 0.3743], ["Ga", 0.3333, 0.1667, 0.3743], ["Ga", 0.5, 0.5, 0.3743], ["Ga", 0.6667, 0.8333, 0.3743], ["Ga", 0.5, 0.0, 0.3743], ["Ga", 0.6667, 0.3333, 0.3743], ["Ga", 0.8333, 0.6667, 0.3743], ["Ga", 0.8333, 0.1667, 0.3743], ["N", 0.1667, 0.6667, 0.3607], ["N", 0.3333, 1.0, 0.3607], ["N", 0.1667, 0.1667, 0.3607], ["N", 0.3333, 0.5, 0.3607], ["N", 0.5, 0.8333, 0.3607], ["N", 0.5, 0.3333, 0.3607], ["N", 0.6667, 0.6667, 0.3607], ["N", 0.8333, 1.0, 0.3607], ["N", 0.6667, 0.1667, 0.3607], ["N", 0.8333, 0.5, 0.3607], ["N", 0.0, 0.8333, 0.3607], ["N", 1.0, 0.3333, 0.3607], ["H", 0.3333, 1.0, 0.3391], ["H", 0.1667, 0.1667, 0.3391], ["H", 0.3333, 0.5, 0.3391], ["H", 0.5, 0.8333, 0.3391], ["H", 0.6667, 0.6667, 0.3391], ["H", 0.6667, 0.1667, 0.3391], ["H", 0.8333, 0.5, 0.3391], ["H", 0.0, 0.8333, 0.3391], ["H", 1.0, 0.3333, 0.3391], ["Ga", 0.0001, 0.5019, 0.9992], ["Ga", 0.1663, 0.8356, 0.998], ["Ga", 0.0027, 0.0011, 0.0004], ["Ga", 0.1653, 0.3358, 0.0011], ["Ga", 0.3342, 0.666, 0.999], ["Ga", 0.3342, 0.1703, 0.9977], ["Ga", 0.5012, 0.4988, 0.0012], ["Ga", 0.6687, 0.8312, 0.0008], ["Ga", 0.5003, 0.9971, 0.999], ["Ga", 0.6683, 0.333, 0.999], ["Ga", 0.8328, 0.6642, 0.9998], ["Ga", 0.8289, 0.1636, 0.0018], ["N", 0.1685, 0.6697, 0.0125], ["N", 0.3345, 0.0024, 0.0116], ["N", 0.1691, 0.1682, 0.0132], ["N", 0.3331, 0.5009, 0.014], ["N", 0.5021, 0.8332, 0.0132], ["N", 0.5005, 0.3307, 0.0132], ["N", 0.6681, 0.6661, 0.0141], ["N", 0.8348, 0.9985, 0.0139], ["N", 0.6627, 0.1635, 0.0139], ["N", 0.8327, 0.4989, 0.0136], ["N", 0.0013, 0.8341, 0.0132], ["N", 0.9969, 0.3334, 0.0137], ["Ga", 0.167, 0.6673, 0.0541], ["Ga", 0.3335, 0.0006, 0.0539], ["Ga", 0.1676, 0.1669, 0.0547], ["Ga", 0.3334, 0.5006, 0.055], ["Ga", 0.5001, 0.8335, 0.0547], ["Ga", 0.5, 0.3324, 0.0545], ["Ga", 0.6672, 0.6666, 0.0551], ["Ga", 0.8337, 0.9996, 0.0552], ["Ga", 0.6655, 0.1663, 0.0549], ["Ga", 0.8331, 0.4997, 0.0546], ["Ga", 0.0004, 0.8332, 0.0546], ["Ga", 0.9997, 0.334, 0.0549], ["N", 0.0, 0.5, 0.0686], ["N", 0.1667, 0.8333, 0.0686], ["N", 0.0, 0.0, 0.0686], ["N", 0.1667, 0.3333, 0.0686], ["N", 0.3333, 0.6667, 0.0686], ["N", 0.3333, 0.1667, 0.0686], ["N", 0.5, 0.5, 0.0686], ["N", 0.6667, 0.8333, 0.0686], ["N", 0.5, 0.0, 0.0686], ["N", 0.6667, 0.3333, 0.0686], ["N", 0.8333, 0.6667, 0.0686], ["N", 0.8333, 0.1667, 0.0686], ["Ga", 0.0, 0.5, 0.11], ["Ga", 0.1667, 0.8333, 0.11], ["Ga", 0.0, 0.0, 0.11], ["Ga", 0.1667, 0.3333, 0.11], ["Ga", 0.3333, 0.6667, 0.11], ["Ga", 0.3333, 0.1667, 0.11], ["Ga", 0.5, 0.5, 0.11], ["Ga", 0.6667, 0.8333, 0.11], ["Ga", 0.5, 0.0, 0.11], ["Ga", 0.6667, 0.3333, 0.11], ["Ga", 0.8333, 0.6667, 0.11], ["Ga", 0.8333, 0.1667, 0.11], ["N", 0.1667, 0.6667, 0.1236], ["N", 0.3333, 1.0, 0.1236], ["N", 0.1667, 0.1667, 0.1236], ["N", 0.3333, 0.5, 0.1236], ["N", 0.5, 0.8333, 0.1236], ["N", 0.5, 0.3333, 0.1236], ["N", 0.6667, 0.6667, 0.1236], ["N", 0.8333, 1.0, 0.1236], ["N", 0.6667, 0.1667, 0.1236], ["N", 0.8333, 0.5, 0.1236], ["N", 0.0, 0.8333, 0.1236], ["N", 1.0, 0.3333, 0.1236], ["Ga", 0.1667, 0.6667, 0.165], ["Ga", 0.3333, 1.0, 0.165], ["Ga", 0.1667, 0.1667, 0.165], ["Ga", 0.3333, 0.5, 0.165], ["Ga", 0.5, 0.8333, 0.165], ["Ga", 0.5, 0.3333, 0.165], ["Ga", 0.6667, 0.6667, 0.165], ["Ga", 0.8333, 1.0, 0.165], ["Ga", 0.6667, 0.1667, 0.165], ["Ga", 0.8333, 0.5, 0.165], ["Ga", 0.0, 0.8333, 0.165], ["Ga", 1.0, 0.3333, 0.165], ["N", 0.0, 0.5, 0.1786], ["N", 0.1667, 0.8333, 0.1786], ["N", 0.0, 0.0, 0.1786], ["N", 0.1667, 0.3333, 0.1786], ["N", 0.3333, 0.6667, 0.1786], ["N", 0.3333, 0.1667, 0.1786], ["N", 0.5, 0.5, 0.1786], ["N", 0.6667, 0.8333, 0.1786], ["N", 0.5, 0.0, 0.1786], ["N", 0.6667, 0.3333, 0.1786], ["N", 0.8333, 0.6667, 0.1786], ["N", 0.8333, 0.1667, 0.1786], ["Ga", 0.0, 0.5, 0.22], ["Ga", 0.1667, 0.8333, 0.22], ["Ga", 0.0, 0.0, 0.22], ["Ga", 0.1667, 0.3333, 0.22], ["Ga", 0.3333, 0.6667, 0.22], ["Ga", 0.3333, 0.1667, 0.22], ["Ga", 0.5, 0.5, 0.22], ["Ga", 0.6667, 0.8333, 0.22], ["Ga", 0.5, 0.0, 0.22], ["Ga", 0.6667, 0.3333, 0.22], ["Ga", 0.8333, 0.6667, 0.22], ["Ga", 0.8333, 0.1667, 0.22], ["N", 0.1667, 0.6667, 0.2336], ["N", 0.3333, 1.0, 0.2336], ["N", 0.1667, 0.1667, 0.2336], ["N", 0.3333, 0.5, 0.2336], ["N", 0.5, 0.8333, 0.2336], ["N", 0.5, 0.3333, 0.2336], ["N", 0.6667, 0.6667, 0.2336], ["N", 0.8333, 1.0, 0.2336], ["N", 0.6667, 0.1667, 0.2336], ["N", 0.8333, 0.5, 0.2336], ["N", 0.0, 0.8333, 0.2336], ["N", 1.0, 0.3333, 0.2336], ["H", 0.3333, 1.0, 0.2552], ["H", 0.1667, 0.1667, 0.2552], ["H", 0.3333, 0.5, 0.2552], ["H", 0.5, 0.8333, 0.2552], ["H", 0.6667, 0.6667, 0.2552], ["H", 0.6667, 0.1667, 0.2552], ["H", 0.8333, 0.5, 0.2552], ["H", 0.0, 0.8333, 0.2552], ["H", 1.0, 0.3333, 0.2552], ["O", 0.9639, 0.5817, 0.7232], ["Zn", 0.8212, 0.8459, 0.7945], ["O", 0.4954, 0.9999, 0.6337], ["Ho", 0.8123, 0.3157, 0.8163], ["O", 0.2568, 0.3416, 0.7802], ["O", 0.1362, 0.8133, 0.7795], ["O", 0.5434, 0.6989, 0.6897], ["O", 0.3388, 0.0203, 0.9062], ["Zn", 0.9925, 0.1664, 0.9468], ["O", 0.9008, 0.1863, 0.7931], ["O", 0.9683, 0.9936, 0.8487], ["O", 0.4339, 0.1482, 0.6837], ["Ho", 0.359, 0.5031, 0.8655], ["O", 0.8152, 0.1455, 0.9627], ["Zn", 0.3481, 0.2235, 0.7112], ["Zn", 0.757, 0.374, 0.8762], ["O", 0.6756, 0.4739, 0.6786], ["Zn", 0.1651, 0.1883, 0.6555], ["O", 0.424, 0.7121, 0.8634], ["O", 0.9576, 0.8435, 0.9103], ["O", 0.3745, 0.7062, 0.8009], ["O", 0.6921, 0.6791, 0.8653], ["O", 0.8852, 0.8304, 0.6832], ["O", 0.8442, 0.6745, 0.9613], ["Zn", 0.4853, 0.13, 0.8314], ["Zn", 0.3165, 0.8873, 0.8772], ["O", 0.1585, 0.0958, 0.7296], ["Ho", 0.6353, 0.7694, 0.7309], ["O", 0.3514, 0.675, 0.9601], ["Zn", 0.5657, 0.4887, 0.7564], ["O", 0.6685, 0.9305, 0.9031], ["Ho", 0.6785, 0.5318, 0.8314], ["O", 0.9926, 0.5088, 0.9605], ["O", 0.1701, 0.8479, 0.9583], ["O", 0.4987, 0.5007, 0.6355], ["O", 0.0051, 0.0076, 0.9603], ["O", 0.68, 0.8409, 0.6354], ["Zn", 0.869, 0.8321, 0.8747], ["Ho", 0.0806, 0.5898, 0.8685], ["O", 0.3335, 0.1807, 0.9566], ["Ho", 0.7001, 0.0529, 0.7701], ["Zn", 0.983, 0.9887, 0.7082], ["O", 0.449, 0.4812, 0.8265], ["Ho", 0.2697, 0.4699, 0.7189], ["Zn", 0.9986, 0.8357, 0.6506], ["Zn", 0.0205, 0.4635, 0.7499], ["O", 0.8414, 0.1726, 0.6328], ["Zn", 0.6676, 0.9819, 0.942], ["O", 0.8569, 0.7076, 0.8086], ["Ho", 0.8499, 0.3296, 0.9348], ["Zn", 0.6765, 0.1656, 0.6521], ["O", 0.4544, 0.5773, 0.7485], ["Zn", 0.1783, 0.665, 0.6507], ["O", 0.6489, 0.0271, 0.6837], ["Ho", 0.0585, 0.1791, 0.7662], ["O", 0.1601, 0.8001, 0.85], ["O", 0.1397, 0.4235, 0.8629], ["Zn", 0.3367, 0.0105, 0.653], ["Ho", 0.3246, 0.7982, 0.7678], ["O", 0.9422, 0.2219, 0.9128], ["O", 0.8874, 0.4993, 0.8431], ["Zn", 0.4896, 0.828, 0.8305], ["O", 0.4957, 0.4954, 0.963], ["Ho", 0.0269, 0.206, 0.8757], ["Zn", 0.8451, 0.0486, 0.8269], ["Zn", 0.3096, 0.8012, 0.9404], ["O", 0.1945, 0.7249, 0.9061], ["Ho", 0.9974, 0.6687, 0.9332], ["O", 0.0009, 0.5123, 0.6334], ["O", 0.827, 0.1763, 0.8522], ["Zn", 0.5076, 0.6595, 0.9455], ["Ho", 0.8543, 0.1735, 0.7065], ["O", 0.6541, 0.3147, 0.6327], ["Ho", 0.4899, 0.0318, 0.7141], ["O", 0.8916, 0.4529, 0.7776], ["O", 0.8406, 0.3353, 0.68], ["O", 0.154, 0.33, 0.9623], ["O", 0.0156, 0.004, 0.632], ["Zn", 0.5289, 0.2179, 0.7685], ["Ho", 0.9216, 0.6566, 0.7682], ["O", 0.5288, 0.8864, 0.7443], ["O", 0.2165, 0.6179, 0.7412], ["Zn", 0.8191, 0.4761, 0.6506], ["Zn", 0.1536, 0.6691, 0.7061], ["O", 0.6995, 0.1957, 0.7334], ["Ho", 0.5033, 0.1536, 0.935], ["O", 0.5778, 0.3952, 0.79], ["O", 0.4929, 0.9828, 0.8524], ["O", 0.8433, 0.6613, 0.6328], ["O", 0.6889, 0.9003, 0.8042], ["O", 0.0488, 0.3199, 0.7325], ["Zn", 0.6602, 0.0686, 0.878], ["Ho", 0.6855, 0.6633, 0.6628], ["Zn", 0.4971, 0.3242, 0.6566], ["O", 0.7466, 0.6596, 0.7464], ["O", 0.6112, 0.147, 0.7965], ["O", 0.4974, 0.9821, 0.9583], ["O", 0.5262, 0.3223, 0.7328], ["Ho", 0.746, 0.4096, 0.7147], ["O", 0.0182, 0.9792, 0.7836], ["Ho", 0.1643, 0.0186, 0.9259], ["O", 0.6716, 0.3113, 0.9606], ["Zn", 0.8433, 0.8315, 0.9446], ["Zn", 0.0049, 0.3551, 0.6544], ["O", 0.4467, 0.5561, 0.9084], ["Zn", 0.3253, 0.4883, 0.6536], ["Zn", 0.1873, 0.9895, 0.7595], ["O", 0.6688, 0.2167, 0.9036], ["O", 0.3083, 0.1084, 0.8167], ["O", 0.1573, 0.3401, 0.6334], ["O", 0.6253, 0.3172, 0.8448], ["Zn", 0.5834, 0.7469, 0.8878], ["O", 0.3214, 0.8341, 0.6878], ["O", 0.6757, 0.8251, 0.9603], ["Zn", 0.3736, 0.5391, 0.7907], ["O", 0.8338, 0.0031, 0.7364], ["O", 0.1684, 0.835, 0.6363], ["Ho", 0.3222, 0.3665, 0.9362], ["O", 0.342, 0.6664, 0.6331], ["Zn", 0.8556, 0.0118, 0.6493], ["Ho", 0.1052, 0.9159, 0.8222], ["Zn", 0.3751, 0.2996, 0.806], ["O", 0.9901, 0.1311, 0.6792], ["O", 0.378, 0.0266, 0.7529], ["O", 0.1972, 0.2096, 0.9029], ["O", 0.1831, 0.5287, 0.6805], ["O", 0.9088, 0.4996, 0.9017], ["O", 0.3099, 0.3451, 0.6852], ["Ho", 0.4974, 0.8322, 0.6621], ["O", 0.3218, 0.1721, 0.6348]]}, "definitions": "The barrier for holes is the channel's valence edge less the insulator's, and that for electrons is the insulator's conduction edge less the channel's. By our own rule, the glass's valence edge passes over one filled level for every 20 anions, which in oxides usually puts it 0.2 to 0.7 eV under the highest, and with nitrogen can put it further. Its conduction edge passes over up to as many empty levels that are spread over fewer than ten atoms.", "run_times": ["r²SCAN and HSE06 on the channel's crystal in our DFT code (4 atoms): 11 s on 16 vCPUs (Intel Xeon).", "melt, quench and vibrations of the glass with PET-MAD, 6 runs (121 atoms): 2,553 to 4,402 s each on 4 vCPUs (AMD EPYC).", "r²SCAN relaxation of the glass in our DFT code, 6 runs (121 atoms): 184 to 1,174 s each on 16 vCPUs (AMD EPYC, Intel Xeon).", "levels of the glass in our DFT code, once with HSE06 and twice with dielectric-dependent PBE0, 6 runs (121 atoms): 358 to 782 s each on 16 vCPUs (AMD EPYC, Intel Xeon).", "melt and quench of the insulator on the channel with PET-MAD, 10 runs (298 atoms): 1,143 to 1,943 s each on 16 vCPUs (AMD EPYC).", "r²SCAN relaxation of the stack in our DFT code, 10 runs (388 atoms): 489 to 1,181 s each on 16 vCPUs (AMD EPYC, Intel Xeon)."]}